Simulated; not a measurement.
{"formula": "Cs4PbBr6", "space_group": "R-3c", "property": "relaxed structure and ground state", "method": {"name": "vdW-DF3-opt2", "program": "VASP 6.6.1", "in_general": "The crystal is relaxed with density functional theory in VASP, a plane-wave PAW code, using vdW-DF3-opt2, a nonlocal van der Waals functional, with spin. DFT starts from a learned potential's guess (PET-MAD or PET-OMat) where that lies near the starting structure, and from the starting structure too where the guess goes far. A few collinear magnetic orders are tried wherever a moment survives, and the relaxation keeps the starting symmetry unless such an order lowers it. All this is at 0 K, for perfectly ordered crystals, without zero-point energy, spin–orbit coupling or a Hubbard U. VASP gives the energies, forces and stresses, and our own optimiser moves the atoms and the cell, with the stress corrected for the finite cutoff.", "caveats": ["Spin–orbit coupling, which is left out, may narrow this gap. In our tests on 186 insulators with lead, pooled over methods from PBE and r²SCAN to hybrids and G₀W₀, it took 0.3 eV off the gap in the median, and up to 1.4."]}, "structure": {"cell": {"a": 13.556, "c": 17.182}, "sites": [["Cs", "6a", 0, 0, 0.25], ["Cs", "18e", 0.3782, 0, 0.25], ["Pb", "6b", 0, 0, 0], ["Br", "36f", 0.0308, 0.1962, 0.3972]], "relaxed_in": "vdW-DF3-opt2", "starting_structure": "a measured one from the Crystallography Open Database", "before_relaxation": {"space_group": "R-3c", "cell": {"a": 13.722, "c": 17.299}, "sites": [["Cs", "6a", 0, 0, 0.25], ["Cs", "18e", 0.3751, 0, 0.25], ["Pb", "6b", 0, 0, 0], ["Br", "36f", 0.029, 0.1926, 0.3985]]}}, "values": {"volume_Å3_per_atom": 41.43, "density_g_per_cm3": 4.44, "formation_energy_eV_per_atom": -1.628, "band_gap_eV": 3.74, "least_direct_gap_eV": 3.74, "magnetic_order": "none"}, "measured": ["Measured at an unlisted temperature: a = 13.722 Å and c = 17.299 Å (Chemistry of Materials, 2017; COD 4002857). The relaxed volume is 3.1% smaller. In the measured cell, the relaxed fractional coordinates put every atom within 0.05 Å of its measured place."], "notes_on_the_results": {"notes": ["Relaxed Cs₄PbBr₆: space group R-3c, 22 atoms in the primitive cell, 41.43 Å³ per atom, 4.44 g/cm³", "Neighbours: Cs1 has 6 Br at 3.54 Å [distorted CsBr₆ trigonal prism]. Cs2 has 8 Br (4 at 3.66, 2 at 3.70 and 2 at 3.76 Å). Pb has 6 Br at 3.04 Å [PbBr₆ octahedron]. Br has 1 Pb at 3.04 Å and 5 Cs at 3.54 to 3.76 Å.", "Formation energy: −1.628 eV per atom, from bcc Cs (space group Im-3m), fcc Pb (space group Fm-3m) and solid Br₂ (space group Cmce).", "Magnetism: no moments survive from a start with parallel spins.", "Band gap (vdW-DF3-opt2): 3.74 eV, direct, at Γ. Spin–orbit coupling, which is left out, may narrow this gap. In our tests on 186 insulators with lead, pooled over methods from PBE and r²SCAN to hybrids and G₀W₀, it took 0.3 eV off the gap in the median, and up to 1.4."]}, "run_times": {"this_calculation": ["The learned potential PET-MAD, first guess at the structure, which DFT may not use (22 atoms): 13 s on 4 vCPUs (AMD EPYC).", "VASP, vdW-DF3-opt2 single point (22 atoms, 2×2×2 k-mesh, spin-polarised, light settings): 1.7 min on 32 vCPUs (AMD EPYC).", "The learned potential PET-OMat, finite-difference Hessian to precondition DFT's relaxation, 2 runs (22 atoms): 12 to 16 s each on 4 vCPUs (AMD EPYC).", "VASP, vdW-DF3-opt2 relaxation, 2 runs (22 atoms): 4.5 min (3×3×3 k-mesh, 3 steps) and 5.3 min (2×2×2 k-mesh, 4 steps) on 32 vCPUs (AMD EPYC).", "VASP, vdW-DF3-opt2 single point with band energies (22 atoms, 3×3×3 k-mesh, bands at 30 k-points): 6.9 min on 32 vCPUs (AMD EPYC).", "Together these used 9.9 vCPU-hours."]}}